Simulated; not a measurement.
{"formula": "Ni7AlAs2", "space_group": "I4/mmm", "property": "electric field gradients and quadrupole couplings", "method": {"name": "r²SCAN", "program": "our DFT code", "known_error": "In our tests on 74 crystals, 83 quadrupole couplings of various elements lay typically 10% from the measured ones, and within 25% four times in five, though small ones can be far off."}, "notes": ["The gradients are for atoms at rest. Vzz is the tensor's principal value of largest size. A coupling is the size of eQVzz/h, for the isotope's tabulated quadrupole moment Q (Stone, IAEA, INDC(NDS)-0833, 2021). A site's number counts its element's sites in the structure's order."], "caution": "Some of these results are doubtful; see the notes after them.", "values": {"sites": {"Ni1": {"Vzz_1e21_V_per_m2": -1.63, "asymmetry": 0.0, "isotope": "61Ni", "quadrupole_coupling_size_MHz": 6.37, "highest_NQR_line_MHz": 3.18}, "Ni2": {"Vzz_1e21_V_per_m2": 1.0, "asymmetry": 0.0, "isotope": "61Ni", "quadrupole_coupling_size_MHz": 3.9, "highest_NQR_line_MHz": 1.95}, "Ni3": {"Vzz_1e21_V_per_m2": 1.56, "asymmetry": 0.8, "isotope": "61Ni", "quadrupole_coupling_size_MHz": 6.13, "highest_NQR_line_MHz": 3.38}, "Al": {"Vzz_1e21_V_per_m2": -0.66, "asymmetry": 0.0, "isotope": "27Al", "quadrupole_coupling_size_MHz": 2.36, "highest_NQR_line_MHz": 0.707}, "As": {"Vzz_1e21_V_per_m2": -0.33, "asymmetry": 0.0, "Vzz_axis": "along c", "isotope": "75As", "quadrupole_coupling_size_MHz": 2.51, "highest_NQR_line_MHz": 1.25}}}, "structure": {"cell": {"a": 3.622, "c": 18.718}, "sites": [["Ni", "2a", 0, 0, 0], ["Ni", "4d", 0, 0.5, 0.25], ["Ni", "8g", 0, 0.5, 0.0917], ["Al", "2b", 0, 0, 0.5], ["As", "4e", 0, 0, 0.1696]], "relaxed_in": "r²SCAN", "starting_structure": "a calculated one from the Alexandria database"}, "ground_state": {"method": "r²SCAN", "program": "our DFT code", "energy_above_hull_meV_per_atom": 24, "magnetic_order": "none"}, "notes_on_the_results": {"notes": ["By Löwdin's projections, As's p orbital along the axis of Vzz holds 1.32 electrons, and the two across it 1.30 each on average. These counts move charge from anions to cations, so they compare only between sites with like neighbours, and to about 0.03 electron. In our tests an imbalance of under 0.2 electron followed the gradient poorly.", "The gradient at Ni1, Ni2 and Ni3 is less sure than the known error says. In our repeats of gradients over 0.3 × 10²¹ V/m² that passed our other checks, our DFT code's and VASP's sizes differed by over a quarter at 17 of 48 sites of Ni and 12 of 44 of Ir, against 4% of all others.", "At Ni1, Ni2, Ni3 and Al, a coarser mesh of k-points may change the gradient by up to a quarter, or by 0.04 × 10²¹ V/m² where it is small.", "Where the asymmetry is near 1, Vzz's sign and axis say little."]}, "run_times": {"this_property": ["Our DFT code, r²SCAN single point with electric field gradients (10 atoms, 3,456 k-points): 27 s on 16 vCPUs (AMD EPYC).", "Our DFT code, r²SCAN single point with electric field gradients (10 atoms, 1,600 k-points): 39 s on 4 vCPUs (AMD EPYC).", "Our DFT code, r²SCAN single point (10 atoms, 800 k-points): 33 s on 4 vCPUs (AMD EPYC).", "Together these used 12 vCPU-minutes."]}}